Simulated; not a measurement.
{"material": "Al₀.₅₆₂₅Ga₀.₄₃₇₅N/In₀.₃₁₂₅Al₀.₆₈₇₅N on GaN(0001)", "family": "junctions of wurtzite nitrides and oxides", "design": {"substrate": "GaN", "face": "0001", "first": "Al0.5625Ga0.4375N", "second": "In0.3125Al0.6875N"}, "junction": "Al₀.₅₆₂₅Ga₀.₄₃₇₅N/In₀.₃₁₂₅Al₀.₆₈₇₅N on GaN(0001)", "substrate": "GaN", "face": "0001", "method": "VASP 6.6.1, with our DFT code for larger cells. Each layer is strained to the substrate's lattice and relaxed in r²SCAN+rVV10. Its band edges are HSE06's, plus the shift that spin–orbit coupling gives the valence edge in r²SCAN. A superlattice of the two, relaxed in r²SCAN, lines them up. An alloy's conduction edge is the centre of its lowest unfolded valley. For the second layer, our DFT code then relaxed the small cell and several random ones of 256 atoms in r²SCAN+rVV10, under the same strain, and calculated their levels in HSE06. The random cells' mean edges take the place of the small cell's. They are lined up with that cell by the mean potential at their atoms. The two programs' energies are matched at the small cell's highest filled and lowest empty levels, and our DFT code's unfolded weights are scaled to match VASP's in the small cell. The superlattice, the spin–orbit shift and the structures that are shown are the small cell's.", "check_against_measurements": {"summary": "Against ten measured wurtzite junctions, all with GaN or ZnO as one side, changes in the barrier for holes were worse than predicting none. That comes from ScAlN on GaN, which missed a second-hand value (Jin et al., 2020, as quoted by Lonergan et al., 2026) by 0.79 eV. Our DFT code gives the same barrier within 0.01, and the cause is unchecked. Scandium was left out of these rules after that was seen. The other nine missed by 0.07 on average, where their measured barriers average only 0.11 and none is over 0.25, so they miss the bar too. Of four barriers for electrons, two came out at about half the measured value, and one at over twice it. Larger barriers are unchecked, and the gaps weren't scored.", "properties": {"barrier for electrons": {"bar": "missed, with only four measured junctions against the six needed, which were 0.18 eV off on barriers that average 0.33", "least_change_taken_as_resolved": "0.35 eV"}, "barrier for holes": {"bar": "missed, with an error in a change of 0.25 eV, or 0.09 without one junction with scandium, where predicting no change has 0.17 and the bar is half of that", "least_change_taken_as_resolved": "0.35 eV"}}, "failed": {"barrier for holes, counting one junction with scandium, which was then left out of the family": "an error in a change of 0.25 eV, against a bar of 0.09 and 0.17 for predicting no change"}}, "limits": "The atoms are at rest and the interfaces abrupt. Each layer is taken as coherent and uniform, whether or not it could be grown so. This method's gaps are mostly too small, by up to about 0.3 eV in cubic III–V compounds, 0.5 in cubic II–VI ones and 0.9 in ZnO, so it can close a narrow gap that is really open. On this polar face the layers' polarisation gives them fields. The barriers are the steps at the interfaces, without those. In the second layer, the small cell lines indium up in a chain, which tends to lift and split its top valence levels. That is why the edges are from larger cells. The splitting and the structures that are shown, the superlattice's too, have the chain, and aren't the random alloy's. The random cells' standard errors are only from the scatter between them, and their edges aren't known to have converged with their size. In the second layer, the highest level of some random cells is a tail state with little of Γ's weight, and their band itself lies lower. The alloy of the first layer has only its small cell. An alloy's small cell can split its top valence bands without any strain, which lifts its valence edge. The small cell also mixes the valleys, so the conduction edge can lie 0.3 eV or more above the cell's lowest level, and is then uncertain by about 0.1. The line-up is the mean over two cuts of the alloy's cell, of which the first is shown. The check against measurements was made without the larger cells, so it doesn't test that step.", "definition": "A barrier is the step in energy that a carrier meets in passing from the first layer into the second, as the mean of the superlattice's two interfaces. For electrons it is the second layer's conduction edge less the first's, and for holes the first layer's valence edge less the second's.", "barriers_eV": {"HSE06": {"electrons": -0.883, "holes": -0.131}, "HSE06 with spin–orbit coupling": {"electrons": -0.883, "holes": -0.13}}, "alignment_as_calculated": "of type I, with both carriers in the second layer, though its smaller barrier is near enough to zero for the method's error to change the type", "fields_along_0001_in_the_superlattices_layers_MV_per_cm": [4.0, -3.5], "first_layer": {"material": "Al0.5625Ga0.4375N", "cell": "one special quasirandom structure of 32 atoms", "unstrained_a_by_Vegards_law_A": 3.137, "mean_strain_in_plane_percent": 1.43, "strain_along_growth_axis_percent": -0.57, "mean_tensile_stress_in_plane_GPa": 6.7, "mean_bond_lengths_A": {"Al–N": 1.907, "Ga–N": 1.958}, "band_gap_eV": {"HSE06": 4.216, "HSE06 with spin–orbit coupling": 4.217}, "HSE06_valleys_above_conduction_edge_eV": {"Γ": [0.0], "U": [1.55, 1.55, 1.56], "K": [2.13], "M": [2.16, 2.17, 2.17]}, "r2SCAN_splitting_of_top_two_valence_bands_by_strain_and_the_cells_low_symmetry_eV": 0.149, "structure_before_relaxing": {"cell_A": [[6.364, 0.0, 0.0], [-3.182, 5.511, 0.0], [0.0, 0.0, 10.038]], "symbols": ["Al", "N", "Al", "N", "Ga", "N", "Al", "N", "Ga", "N", "Al", "N", "Al", "N", "Ga", "N", "Al", "N", "Ga", "N", "Al", "N", "Ga", "N", "Ga", "N", "Al", "N", "Al", "N", "Ga", "N"], "positions_A": [[0.0, 1.837, 1.255], [0.0, 1.837, 3.137], [1.591, 0.919, 3.764], [1.591, 0.919, 0.627], [0.0, 1.837, 6.274], [0.0, 1.837, 8.156], [1.591, 0.919, 8.783], [1.591, 0.919, 5.646], [-1.591, 4.593, 1.255], [-1.591, 4.593, 3.137], [0.0, 3.674, 3.764], [0.0, 3.674, 0.627], [-1.591, 4.593, 6.274], [-1.591, 4.593, 8.156], [0.0, 3.674, 8.783], [0.0, 3.674, 5.646], [3.182, 1.837, 1.255], [3.182, 1.837, 3.137], [4.773, 0.919, 3.764], [4.773, 0.919, 0.627], [3.182, 1.837, 6.274], [3.182, 1.837, 8.156], [4.773, 0.919, 8.783], [4.773, 0.919, 5.646], [1.591, 4.593, 1.255], [1.591, 4.593, 3.137], [3.182, 3.674, 3.764], [3.182, 3.674, 0.627], [1.591, 4.593, 6.274], [1.591, 4.593, 8.156], [3.182, 3.674, 8.783], [3.182, 3.674, 5.646]]}, "structure_after_relaxing": {"cell_A": [[6.364, 0.0, 0.0], [-3.182, 5.511, 0.0], [0.0, 0.0, 10.066]], "symbols": ["Al", "N", "Al", "N", "Ga", "N", "Al", "N", "Ga", "N", "Al", "N", "Al", "N", "Ga", "N", "Al", "N", "Ga", "N", "Al", "N", "Ga", "N", "Ga", "N", "Al", "N", "Al", "N", "Ga", "N"], "positions_A": [[0.008, 1.834, 1.248], [0.039, 1.856, 3.154], [1.594, 0.922, 3.758], [1.594, 0.955, 0.634], [0.009, 1.836, 6.264], [0.036, 1.815, 8.214], [1.596, 0.917, 8.791], [1.628, 0.901, 5.65], [-1.592, 4.598, 1.264], [-1.593, 4.593, 3.229], [-0.002, 3.669, 3.766], [-0.003, 3.639, 0.668], [-1.591, 4.597, 6.245], [-1.592, 4.638, 8.152], [-0.004, 3.68, 8.779], [-0.002, 3.709, 5.663], [3.175, 1.836, 1.251], [3.143, 1.86, 3.15], [4.77, 0.926, 3.756], [4.771, 0.957, 0.694], [3.175, 1.838, 6.261], [3.143, 1.815, 8.158], [4.765, 0.919, 8.789], [4.739, 0.904, 5.709], [1.593, 4.589, 1.264], [1.594, 4.55, 3.217], [3.184, 3.667, 3.775], [3.185, 3.636, 0.659], [1.592, 4.587, 6.244], [1.59, 4.594, 8.14], [3.184, 3.674, 8.77], [3.185, 3.669, 5.682]]}}, "second_layer": {"material": "In0.3125Al0.6875N", "cell": "one special quasirandom structure of 32 atoms, and 12 random cells of 256 for its edges", "unstrained_a_by_Vegards_law_A": 3.24, "mean_strain_in_plane_percent": -1.79, "strain_along_growth_axis_percent": 1.56, "mean_tensile_stress_in_plane_GPa": -6.6, "mean_bond_lengths_A": {"Al–N": 1.904, "In–N": 2.098}, "band_gap_eV": {"HSE06": 3.202, "HSE06 with spin–orbit coupling": 3.204}, "standard_errors_of_the_random_cells_mean_eV": {"valence_edge": 0.03, "conduction_edge": 0.014, "gap": 0.041}, "small_cells_HSE06_valleys_above_its_own_conduction_edge_eV": {"Γ": [0.0], "U": [1.99, 1.97, 1.98], "K": [2.48], "M": [2.93, 2.83, 2.87]}, "small_cells_r2SCAN_splitting_of_top_two_valence_bands_by_strain_and_its_low_symmetry_eV": 0.048, "small_cells_own_highest_level_above_the_valence_edge_eV": 0.285, "structure_before_relaxing": {"cell_A": [[6.364, 0.0, 0.0], [-3.182, 5.511, 0.0], [0.0, 0.0, 10.517]], "symbols": ["In", "N", "Al", "N", "In", "N", "Al", "N", "In", "N", "Al", "N", "Al", "N", "Al", "N", "Al", "N", "In", "N", "Al", "N", "Al", "N", "In", "N", "Al", "N", "Al", "N", "Al", "N"], "positions_A": [[0.0, 1.837, 1.315], [0.0, 1.837, 3.287], [1.591, 0.919, 3.944], [1.591, 0.919, 0.657], [0.0, 1.837, 6.573], [0.0, 1.837, 8.545], [1.591, 0.919, 9.203], [1.591, 0.919, 5.916], [-1.591, 4.593, 1.315], [-1.591, 4.593, 3.287], [0.0, 3.674, 3.944], [0.0, 3.674, 0.657], [-1.591, 4.593, 6.573], [-1.591, 4.593, 8.545], [0.0, 3.674, 9.203], [0.0, 3.674, 5.916], [3.182, 1.837, 1.315], [3.182, 1.837, 3.287], [4.773, 0.919, 3.944], [4.773, 0.919, 0.657], [3.182, 1.837, 6.573], [3.182, 1.837, 8.545], [4.773, 0.919, 9.203], [4.773, 0.919, 5.916], [1.591, 4.593, 1.315], [1.591, 4.593, 3.287], [3.182, 3.674, 3.944], [3.182, 3.674, 0.657], [1.591, 4.593, 6.573], [1.591, 4.593, 8.545], [3.182, 3.674, 9.203], [3.182, 3.674, 5.916]]}, "structure_after_relaxing": {"cell_A": [[6.364, 0.0, 0.0], [-3.182, 5.511, 0.0], [0.0, 0.0, 10.566]], "symbols": ["In", "N", "Al", "N", "In", "N", "Al", "N", "In", "N", "Al", "N", "Al", "N", "Al", "N", "Al", "N", "In", "N", "Al", "N", "Al", "N", "In", "N", "Al", "N", "Al", "N", "Al", "N"], "positions_A": [[0.009, 1.85, 1.301], [0.125, 1.922, 3.47], [1.629, 0.939, 4.003], [1.72, 0.966, 0.509], [0.05, 1.833, 6.659], [-0.001, 1.821, 8.774], [1.614, 0.907, 9.206], [1.754, 0.856, 5.891], [-1.614, 4.586, 1.371], [-1.599, 4.587, 3.526], [0.012, 3.693, 4.078], [-0.025, 3.708, 0.419], [-1.575, 4.604, 6.581], [-1.602, 4.602, 8.51], [-0.013, 3.692, 9.158], [0.016, 3.816, 5.956], [3.161, 1.853, 1.224], [3.048, 1.931, 3.179], [4.719, 0.939, 4.03], [4.633, 0.986, 0.528], [3.177, 1.831, 6.654], [3.162, 1.834, 8.541], [4.733, 0.914, 9.197], [4.655, 0.846, 6.135], [1.605, 4.571, 1.31], [1.595, 4.445, 3.44], [3.168, 3.646, 4.045], [3.195, 3.531, 0.451], [1.594, 4.579, 6.652], [1.594, 4.582, 8.562], [3.185, 3.658, 9.139], [3.186, 3.655, 5.988]]}}, "superlattice_before_relaxing": {"cell_A": [[6.364, 0.0, 0.0], [-3.182, 5.511, 0.0], [0.0, 0.0, 30.948]], "symbols": ["Al", "N", "Al", "N", "Ga", "N", "Al", "N", "Ga", "N", "Al", "N", "Al", "N", "Ga", "N", "Al", "N", "Ga", "N", "Al", "N", "Ga", "N", "Ga", "N", "Al", "N", "Al", "N", "Ga", "N", "Al", "N", "Al", "N", "Ga", "N", "Al", "N", "Al", "N", "Ga", "N", "Ga", "N", "Al", "N", "In", "N", "Al", "N", "In", "N", "Al", "N", "In", "N", "Al", "N", "Al", "N", "Al", "N", "Al", "N", "In", "N", "Al", "N", "Al", "N", "In", "N", "Al", "N", "Al", "N", "Al", "N", "In", "N", "Al", "N", "In", "N", "Al", "N", "Al", "N", "In", "N", "In", "N", "Al", "N"], "positions_A": [[0.008, 1.834, 1.248], [0.039, 1.856, 3.154], [1.594, 0.922, 3.758], [1.594, 0.955, 0.634], [0.009, 1.836, 6.264], [0.036, 1.815, 8.214], [1.596, 0.917, 8.791], [1.628, 0.901, 5.65], [-1.592, 4.598, 1.264], [-1.593, 4.593, 3.229], [-0.002, 3.669, 3.766], [-0.003, 3.639, 0.668], [-1.591, 4.597, 6.245], [-1.592, 4.638, 8.152], [-0.004, 3.68, 8.779], [-0.002, 3.709, 5.663], [3.175, 1.836, 1.251], [3.143, 1.86, 3.15], [4.77, 0.926, 3.756], [4.771, 0.957, 0.694], [3.175, 1.838, 6.261], [3.143, 1.815, 8.158], [4.765, 0.919, 8.789], [4.739, 0.904, 5.709], [1.593, 4.589, 1.264], [1.594, 4.55, 3.217], [3.184, 3.667, 3.775], [3.185, 3.636, 0.659], [1.592, 4.587, 6.244], [1.59, 4.594, 8.14], [3.184, 3.674, 8.77], [3.185, 3.669, 5.682], [0.008, 1.834, 11.314], [0.039, 1.856, 13.221], [1.594, 0.922, 13.824], [1.594, 0.955, 10.701], [-1.592, 4.598, 11.33], [-1.593, 4.593, 13.295], [-0.002, 3.669, 13.832], [-0.003, 3.639, 10.734], [3.175, 1.836, 11.317], [3.143, 1.86, 13.217], [4.77, 0.926, 13.823], [4.771, 0.957, 10.761], [1.593, 4.589, 11.33], [1.594, 4.55, 13.284], [3.184, 3.667, 13.842], [3.185, 3.636, 10.725], [0.009, 1.85, 16.401], [0.125, 1.922, 18.569], [1.629, 0.939, 19.103], [1.72, 0.966, 15.609], [0.05, 1.833, 21.759], [-0.001, 1.821, 23.873], [1.614, 0.907, 24.306], [1.754, 0.856, 20.991], [-1.614, 4.586, 16.471], [-1.599, 4.587, 18.626], [0.012, 3.693, 19.178], [-0.025, 3.708, 15.518], [-1.575, 4.604, 21.68], [-1.602, 4.602, 23.609], [-0.013, 3.692, 24.257], [0.016, 3.816, 21.055], [3.161, 1.853, 16.324], [3.048, 1.931, 18.279], [4.719, 0.939, 19.129], [4.633, 0.986, 15.627], [3.177, 1.831, 21.754], [3.162, 1.834, 23.64], [4.733, 0.914, 24.296], [4.655, 0.846, 21.235], [1.605, 4.571, 16.41], [1.595, 4.445, 18.54], [3.168, 3.646, 19.145], [3.195, 3.531, 15.551], [1.594, 4.579, 21.751], [1.594, 4.582, 23.662], [3.185, 3.658, 24.239], [3.186, 3.655, 21.087], [0.009, 1.85, 26.966], [0.125, 1.922, 29.135], [1.629, 0.939, 29.668], [1.72, 0.966, 26.175], [-1.614, 4.586, 27.037], [-1.599, 4.587, 29.192], [0.012, 3.693, 29.744], [-0.025, 3.708, 26.084], [3.161, 1.853, 26.889], [3.048, 1.931, 28.845], [4.719, 0.939, 29.695], [4.633, 0.986, 26.193], [1.605, 4.571, 26.976], [1.595, 4.445, 29.105], [3.168, 3.646, 29.711], [3.195, 3.531, 26.117]]}, "superlattice_after_relaxing": {"cell_A": [[6.364, 0.0, 0.0], [-3.182, 5.511, 0.0], [0.0, 0.0, 30.948]], "symbols": ["Al", "N", "Al", "N", "Ga", "N", "Al", "N", "Ga", "N", "Al", "N", "Al", "N", "Ga", "N", "Al", "N", "Ga", "N", "Al", "N", "Ga", "N", "Ga", "N", "Al", "N", "Al", "N", "Ga", "N", "Al", "N", "Al", "N", "Ga", "N", "Al", "N", "Al", "N", "Ga", "N", "Ga", "N", "Al", "N", "In", "N", "Al", "N", "In", "N", "Al", "N", "In", "N", "Al", "N", "Al", "N", "Al", "N", "Al", "N", "In", "N", "Al", "N", "Al", "N", "In", "N", "Al", "N", "Al", "N", "Al", "N", "In", "N", "Al", "N", "In", "N", "Al", "N", "Al", "N", "In", "N", "In", "N", "Al", "N"], "positions_A": [[0.03, 1.845, 1.282], [0.057, 1.865, 3.168], [1.598, 0.921, 3.766], [1.613, 0.974, 0.618], [0.012, 1.839, 6.253], [0.039, 1.819, 8.188], [1.599, 0.919, 8.761], [1.632, 0.898, 5.642], [-1.59, 4.595, 1.232], [-1.591, 4.595, 3.2], [0.002, 3.675, 3.769], [0.005, 3.631, 0.637], [-1.585, 4.599, 6.244], [-1.587, 4.639, 8.132], [0.001, 3.682, 8.766], [-0.001, 3.715, 5.651], [3.172, 1.845, 1.302], [3.139, 1.871, 3.176], [4.779, 0.928, 3.747], [4.777, 0.961, 0.844], [3.18, 1.838, 6.245], [3.146, 1.817, 8.128], [4.769, 0.92, 8.763], [4.744, 0.905, 5.691], [1.604, 4.563, 1.279], [1.602, 4.542, 3.219], [3.192, 3.674, 3.787], [3.189, 3.61, 0.6], [1.594, 4.591, 6.234], [1.591, 4.595, 8.115], [3.186, 3.674, 8.744], [3.192, 3.675, 5.675], [0.009, 1.827, 11.28], [0.034, 1.84, 13.174], [1.604, 0.927, 13.78], [1.594, 0.958, 10.653], [-1.596, 4.606, 11.292], [-1.602, 4.6, 13.239], [-0.008, 3.665, 13.744], [0.0, 3.639, 10.71], [3.176, 1.833, 11.268], [3.144, 1.852, 13.145], [4.755, 0.937, 13.806], [4.773, 0.959, 10.715], [1.599, 4.598, 11.302], [1.6, 4.561, 13.245], [3.188, 3.648, 13.779], [3.185, 3.637, 10.685], [0.025, 1.842, 16.506], [0.121, 1.915, 18.656], [1.626, 0.926, 19.153], [1.714, 0.979, 15.656], [0.046, 1.831, 21.769], [-0.006, 1.822, 23.884], [1.612, 0.908, 24.3], [1.753, 0.85, 21.033], [-1.6, 4.587, 16.496], [-1.602, 4.581, 18.663], [0.004, 3.693, 19.223], [-0.021, 3.663, 15.572], [-1.581, 4.601, 21.705], [-1.609, 4.602, 23.624], [-0.018, 3.695, 24.252], [0.011, 3.818, 21.095], [3.152, 1.851, 16.398], [3.034, 1.924, 18.34], [4.706, 0.928, 19.162], [4.646, 0.995, 15.76], [3.175, 1.832, 21.773], [3.158, 1.839, 23.653], [4.727, 0.914, 24.29], [4.65, 0.844, 21.267], [1.596, 4.557, 16.455], [1.587, 4.435, 18.588], [3.163, 3.643, 19.179], [3.195, 3.521, 15.643], [1.592, 4.578, 21.77], [1.592, 4.582, 23.676], [3.181, 3.659, 24.246], [3.183, 3.653, 21.116], [0.004, 1.85, 26.913], [0.12, 1.923, 29.064], [1.604, 0.961, 29.647], [1.723, 0.967, 26.162], [-1.613, 4.597, 27.027], [-1.594, 4.603, 29.185], [0.006, 3.67, 29.702], [-0.03, 3.719, 26.076], [3.156, 1.854, 26.877], [3.042, 1.928, 28.83], [4.73, 0.958, 29.668], [4.622, 0.986, 26.183], [1.596, 4.578, 26.963], [1.583, 4.458, 29.1], [3.167, 3.649, 29.65], [3.192, 3.536, 26.126]]}, "run_times": ["r²SCAN+rVV10 relaxation of the 32-atom cell in our DFT code (32 atoms): 37 s on 16 vCPUs (Intel Xeon).", "HSE06 levels of the 32-atom cell in our DFT code (32 atoms): 17 s on 16 vCPUs (AMD EPYC).", "r²SCAN+rVV10 relaxation of a random cell of 256 atoms in our DFT code, 12 runs (256 atoms): 102 to 631 s each on 32 vCPUs (AMD EPYC, Intel Xeon).", "HSE06 levels of a random cell of 256 atoms in our DFT code, 6 runs (256 atoms): 110 to 306 s each on 32 vCPUs (AMD EPYC, Intel Xeon).", "HSE06 levels of a random cell of 256 atoms in our DFT code, 6 runs (256 atoms): 15 to 17 s each on one H100."]}